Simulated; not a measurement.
{"formula": "Sr2Cu3AgGe4", "space_group": "P-4m2", "property": "plasma frequency and Fermi velocity", "method": {"name": "r²SCAN", "program": "The DFT code and BoltzTraP2 26.3.1", "known_error": "In our tests on 28 metals, its plasma frequencies missed the measured ones by 13% in the median and were mostly too high, most of all in the magnets Fe and FeSn, at 1.7 and 2.6 times the measured."}, "notes": ["BoltzTraP2 interpolated the bands from 1768 irreducible k-points. The sums over the Fermi surface are at 300 K, without spin–orbit coupling. The plasma frequency is Drude's, unscreened. All electrons are taken to have one mean free path λ, which isn't calculated. Correlations that make electrons heavier are left out."], "values": {"plasma_frequency_eV": 5.55, "rms_fermi_velocity_1e5_m_per_s": 7.72, "resistivity_times_mean_free_path_1e-16_ohm_m2": 12.7, "lowest_plasma_frequency_eV": 4.76, "highest_plasma_frequency_eV": 5.9, "resistivity_times_mean_free_path_along_best_axis_1e-16_ohm_m2": 11.2, "resistivity_times_mean_free_path_along_worst_axis_1e-16_ohm_m2": 17.7}, "structure": {"cell": {"a": 4.309, "c": 10.329}, "sites": [["Sr", "2g", 0, 0.5, 0.252], ["Cu", "1a", 0, 0, 0], ["Cu", "2g", 0, 0.5, 0.6239], ["Ag", "1b", 0.5, 0.5, 0], ["Ge", "1c", 0.5, 0.5, 0.5], ["Ge", "1d", 0, 0, 0.5], ["Ge", "2g", 0, 0.5, 0.8623]], "relaxed_in": "r²SCAN", "starting_structure": "a calculated one from the Alexandria database"}, "ground_state": {"method": "r²SCAN", "program": "dft", "energy_above_hull_meV_per_atom": 63, "magnetic_order": "none"}, "notes_on_the_results": {"notes": ["The plasma frequency is 5.90 eV in the ab plane and 4.76 along c, with a root mean square of 5.55. On their own k-mesh, these sums have 0.38 states per eV and atom at the Fermi level.", "The resistivity times λ is 11.2 × 10⁻¹⁶ Ω m² in the ab plane and 17.7 along c, with a harmonic mean of 12.7."]}, "run_times": {"this_property": ["r²SCAN single point with band energies (10 atoms, 256 k-points, bands at 50 k-points): 30 s on 4 vCPUs (AMD EPYC).", "r²SCAN single point with band energies, 9 runs (10 atoms, 256 k-points): from 18 s (bands at 126 k-points) to 42 s (bands at 884 k-points) on 16 vCPUs (AMD EPYC), summing to 5.2 min.", "BoltzTraP2, band interpolation and Boltzmann transport, 5 runs (10 atoms, 5 bands): from 8 s (50 irreducible k-points) to 33 s (1,768 irreducible k-points) on 4 vCPUs (AMD EPYC), summing to 67 s.", "Together these used 89 vCPU-minutes."]}}